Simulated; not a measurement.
{"formula": "Y2Sc5Zr", "space_group": "Pbam", "property": "a calculation that gave no result", "of": {"calculation": "magnetocrystalline anisotropy", "settings": {"functional": "r2SCAN", "self-consistent": false}}, "method": {"name": "magnetocrystalline anisotropy, for the crystal as relaxed in r²SCAN", "program": "dft"}, "caution": "The crystal's structure or ground state is in some doubt; see the notes after the results.", "structure": {"cell": {"a": 6.701, "b": 13.369, "c": 4.763}, "sites": [["Y", "4g", 0.2471, 0.3782, 0], ["Sc", "2b", 0, 0, 0.5], ["Sc", "4g", 0.2416, 0.6224, 0], ["Sc", "4h", 0.0019, 0.255, 0.5], ["Zr", "2d", 0, 0.5, 0.5]], "relaxed_in": "r²SCAN", "starting_structure": "a calculated one from the Alexandria database"}, "ground_state": {"method": "r²SCAN", "program": "dft", "energy_above_hull_meV_per_atom": 111, "magnetic_order": "antiferromagnetic", "kind_of_order_is_decided_in_this_method": false}, "notes_on_the_results": {"notes": ["The anisotropy is not settled, since the spins' response to spin–orbit coupling could not be solved.", "The remaining notes are on the crystal's structure and ground state.", "The magnetic order is undecided, since the lowest states are too close to rank with confidence. DFT often gives a metal weak moments that the real one lacks, so this one's may not be real."]}, "run_times": {"this_calculation": ["r²SCAN single point with force-theorem magnetic anisotropy, stopped by an error, 2 runs (16 atoms, 96 k-points, spin-polarised): 4.5 to 10 min each on 16 vCPUs."]}}